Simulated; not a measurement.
{"formula": "CaLa2Au", "space_group": "P4mm", "property": "magnetic ground state among collinear orders", "method": {"name": "r²SCAN", "program": "dft", "known_error": "On metals with no moment on V to Ni or in an f shell in our tests, it told rightly whether a magnet has a net moment or is an antiferromagnet in 4 of 7, gave moments to 7 of 18 that have no magnetic order, and made weak magnets' moments several times too large. Its competing phases and elements may have used any of our builds. Put on one zero, their energies agreed within 0.13 meV per atom in nine of ten, but about one magnetic run in fifty ended in another state."}, "notes": ["The moments are spins alone, and a site's is that within a sphere whose radius is about 0.4 of its atom's shortest bond.", "A label such as La1 counts that element's sites, in the structure's order.", "The values leave out spin–orbit coupling.", "r²SCAN can give a metal moments that are too large, or that the real one lacks, and can choose the wrong order."], "caution": "Some of these results are doubtful; see the notes after them.", "structure": {"cell": {"a": 3.738, "c": 9.264}, "sites": [["Ca", "1a", 0, 0, 0], ["La", "1a", 0, 0, 0.3859], ["La", "1b", 0.5, 0.5, 0.6727], ["Au", "1b", 0.5, 0.5, 0.1892]], "relaxed_in": "r²SCAN", "starting_structure": "a calculated one from the Alexandria database"}, "values": {"magnetic_order": "antiferromagnetic", "kind_of_order_is_decided_in_this_method": true, "net_moment_μB_per_formula_unit": 0.0, "site_moments_μB": {"Ca": [0.03, -0.03], "La1": [0.11, -0.11], "La2": [0.05, -0.05]}, "list_of_orders": [{"order": "spins opposed in half of the La1–La1 pairs at 3.73 Å, half of the La2–La2 pairs at 3.73 Å and half of the La1–La2 pairs at 7.19 Å", "energy_meV_per_magnetic_atom": -22}, {"order": "parallel spins (0.3 μB on La)", "energy_meV_per_magnetic_atom": 0}, {"order": "spins opposed in none of the La1–La1 pairs at 3.73 Å, none of the La2–La2 pairs at 3.73 Å and all of the La1–La2 pairs at 7.19 Å (0.2 μB on La)", "energy_meV_per_magnetic_atom": 3.1}]}, "ground_state": {"method": "r²SCAN", "program": "dft", "energy_above_hull_meV_per_atom": 77}, "notes_on_the_results": {"notes": ["By their coarse meshes of k-points, the list's energies can be several meV off.", "Spins are opposed in half of the La1–La1 pairs at 3.74 Å and in all at 5.29 Å. The spins form alternating (100) layers, 3.7 Å apart.", "This is the lowest state found from seven collinear starts. The list's distances and energies, per magnetic atom, are from rougher runs with fewer k-points, on the structure relaxed from parallel spins. The order that ends lowest has half of La1–La1 at 3.73 Å opposed. With the two compared states relaxed and with the full k-points, this state lies 16.8 meV per magnetic atom below parallel spins. The list leaves out the state without moments, which lies at +27. The atoms that count as magnetic here are half of the La.", "In its magnetic order, a distortion strains the crystal by up to 0.3% and shifts atoms by up to 0.02 Å, which is averaged out in the structure that is given."]}}